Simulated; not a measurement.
{"formula": "CuAuAl2Se4", "space_group": "I-42m", "property": "relaxed structure and formation energy", "method": {"name": "r²SCAN", "program": "dft", "known_error": "On compounds other than oxides and halides in our tests, it missed measured formation enthalpies by 0.06 eV per atom and volumes by 1.6% on average. Its competing phases and elements may have used any of our builds. Put on one zero, their energies agreed within 0.13 meV per atom in nine of ten, but about one magnetic run in fifty ended in another state."}, "notes": ["A learned potential took the relaxation's first steps, and DFT finished it. No distortion of lower symmetry was looked for, except any that an order of spins or orbitals brings, so the crystal may be unstable against one.", "The values with spin–orbit coupling rest on a further run, with no atom moved. All the others leave it out.", "The hull is built from a list of measured and predicted phases of these elements, in the same method. Most of those were relaxed by a learned potential and then loosely by DFT, which in a few left the potential's cell as it was.", "In our tests the cohesive energies of 22 transition metals missed by 0.4 eV per atom on average, and a compound carries its elements' errors in proportion.", "The formation energy is relative to fcc Cu, fcc Au, fcc Al and trigonal Se.", "Our list of phases has no other structure of this formula, so none was compared.", "r²SCAN puts Cu's and Ag's filled d levels too high, so such a compound's gap is typically 0.6 to 1.1 eV too narrow, and can close."], "structure": {"cell": {"a": 5.612, "c": 11.615}, "sites": [["Cu", "2a", 0, 0, 0], ["Au", "2b", 0, 0, 0.5], ["Al", "4d", 0, 0.5, 0.25], ["Se", "8i", 0.2354, 0.2354, 0.1308]], "relaxed_in": "r²SCAN", "before_relaxation": {"source": "a calculated one from the Alexandria database", "space_group": "I-42m", "cell": {"a": 5.672, "c": 11.728}, "sites": [["Cu", "2a", 0, 0, 0], ["Au", "2b", 0, 0, 0.5], ["Al", "4d", 0, 0.5, 0.25], ["Se", "8i", 0.2353, 0.2353, 0.1304]]}}, "values": {"formation_energy_eV_per_atom": -0.635, "energy_above_hull_meV_per_atom": 83, "cohesive_energy_eV_per_atom": 3.71, "band_gap_eV": 0.72, "gap_is_direct": true, "least_direct_gap_eV": 0.72, "density_g_per_cm3": 5.72, "volume_Å3_per_atom": 22.86, "magnetic_order": "none", "formation_energy_with_spin_orbit_eV_per_atom": -0.629, "band_gap_with_spin_orbit_eV": 0.69, "least_direct_gap_with_spin_orbit_eV": 0.69, "dimensions_of_bonding": 3, "is_polar": false, "nearest_neighbours_Å": {"Cu–Se": 2.41, "Al–Se": 2.42, "Au–Se": 2.59}, "neighbours": {"Cu": "4 Se at 2.41 Å [CuSe₄ tetrahedron, angles 102 to 113°]", "Au": "4 Se at 2.59 Å [AuSe₄ tetrahedron]", "Al": "4 Se at 2.42 Å [AlSe₄ tetrahedron]", "Se": "1 Cu at 2.41 Å, 2 Al at 2.42 Å and 1 Au at 2.59 Å"}, "shortest_distances_of_other_pairs_Å": {"Cu–Au": 3.97, "Al–Al": 3.97}, "lowest_mixture_of_other_formulas": [{"formula": "AuAlSe2", "space_group": "Ibam", "share_of_atoms": 0.5, "formation_energy_eV_per_atom": -0.682, "structure_is_by_analogy": true}, {"formula": "CuAlSe2", "space_group": "I-42d", "share_of_atoms": 0.5, "formation_energy_eV_per_atom": -0.753, "structure_is_from": "the Materials Project"}], "energy_above_that_mixture_meV_per_atom": 83}, "notes_on_the_results": {"notes": ["Through its 4 Se, Cu shares corners with 4 Au and 8 Al. Through its 4 Se, Au shares corners with 4 Cu and 8 Al. Through its 4 Se, Al shares corners with 4 Cu, 4 Au and 4 Al (Al–Se–Al 110°).", "No moments survive from a start with parallel spins.", "The band gap is direct, at Γ."]}, "run_times": {"relaxation_and_ground_state": ["The learned potential PET-MAD, first guess at the structure, which DFT may not use (8 atoms): 9 s on 4 vCPUs (AMD EPYC).", "r²SCAN single point, 4 runs (8 atoms): from 8 s (75 k-points) to 17 s (256 k-points) on 4 vCPUs (AMD EPYC), summing to 54 s.", "r²SCAN relaxation (8 atoms, 147 k-points, 5 steps): 24 s on 4 vCPUs (AMD EPYC).", "r²SCAN single point with band energies, 2 runs (8 atoms, 147 k-points): 11 s (bands at 3 k-points) and 23 s (bands at 70 k-points) on 4 vCPUs (AMD EPYC).", "r²SCAN+SOC single point with band energies (8 atoms, 75 k-points, bands at 7 k-points): 23 s on 4 vCPUs (AMD EPYC).", "Together these used 9.6 vCPU-minutes."]}}